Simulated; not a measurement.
{"formula": "TlCu2TaS4", "space_group": "Ama2", "property": "elastic stiffness", "method": {"name": "r²SCAN, from the stresses under small strains with the atoms relaxed, at 0 K", "program": "dft", "known_error": "In our tests of r²SCAN on semiconductors and insulators without moments, the bulk modulus was typically 6% from the measured one (167 crystals), and the shear modulus 4%, mostly too high (57)."}, "notes": ["The values leave out spin–orbit coupling.", "The remaining notes are on the crystal's structure and ground state.", "r²SCAN puts Cu's and Ag's filled d levels too high, so such a compound's gap is typically 0.6 to 1.1 eV too narrow, and can close.", "With spin–orbit coupling a gap in r²SCAN is usually too narrow, so it needn't be nearer the real one than the gap without."], "caution": "Some of these results are doubtful; see the notes after them.", "values": {"bulk_modulus_GPa": null, "shear_modulus_GPa": null, "young_modulus_GPa": null, "poisson_ratio": null, "elastically_stable": null, "elastic_constants_GPa": null, "density_g_per_cm3": 5.65}, "structure": {"cell": {"a": 7.418, "b": 18.394, "c": 5.521}, "sites": [["Tl", "4b", 0.25, 0.1815, 0], ["Cu", "4a", 0, 0, 0.2265], ["Cu", "4b", 0.25, 0.394, 0.2084], ["Ta", "4b", 0.25, 0.3885, 0.7079], ["S", "4b", 0.25, 0.2909, 0.4539], ["S", "4b", 0.25, 0.493, 0.4715], ["S", "8c", 0, 0.106, 0.4525]], "relaxed_in": "r²SCAN", "starting_structure": "a measured one from the Crystallography Open Database"}, "ground_state": {"method": "r²SCAN", "program": "dft", "energy_above_hull_meV_per_atom": 0, "magnetic_order": "none"}, "notes_on_the_results": {"notes": ["A strain of about 1% moves atoms by up to 0.30 Å, too far for the stresses to be taken as linear in it, so there are no reliable elastic constants. The crystal is very soft along that motion, or unstable. Atoms of the site Tl move furthest, one of them roughly along [20−1], under the strain ε₂ = −1%, ε₅ = +1.5% (x along a and y in the plane of a and b).", "A linear fit to the stresses all the same gives, in GPa, C₁₁ = 39.7, C₁₂ = 9.9, C₁₃ = 5.5, C₂₂ = 31.9, C₂₃ = 9.8, C₃₃ = 82.4, C₄₄ = 7.9, C₅₅ = −3.9, C₆₆ = 0.2 (atoms relaxed under strains of about 1%, x along a and y in the plane of a and b). By those the crystal would be mechanically unstable, but such a fit can't show that it is. These numbers may be far off, and don't count as results."]}, "run_times": {"this_property": ["r²SCAN relaxation in a fixed cell for the elastic constants, 6 runs (16 atoms, 48 k-points): from 63 s (5 steps) to 2.8 min (7 steps) on 4 vCPUs, summing to 11 min."]}}